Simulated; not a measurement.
{"material": "amorphous As₂₉Ge₁₀Se₆₁", "family": "chalcogenide glasses", "design": {"Ge": 10, "As": 29, "Sb": 0, "Si": 0, "Ga": 0, "chalcogens": {"Se": 100}}, "nominal_atomic_percent": {"As": 29, "Ge": 10, "Se": 61.0}, "method": "A learned potential (a NEP fitted to r²SCAN-D3) cooled 16 melts of about 400 atoms from 1400 K at 0.5 K/ps in LAMMPS. The melts were cooled under 0.1 GPa, which was then released. The densities and neighbours are the potential's, at 300 K, over the 16 that stayed amorphous. The mean coordination counts an atom's neighbours, which lie within 1.18 times the sum of the covalent radii. The neighbours are counted in the same way. The rest are means over small cells, which the potential quenched faster. r²SCAN-D3 in the DFT code relaxed the atoms without spin, in a cell whose volume the potential had set, and HSE06 was run on the result. A gap lies between a cell's highest filled and lowest empty levels at Γ. The gap without tail states leaves about four orbitals per hundred atoms out of each band. The formation energy is from the elements' crystals, with no correction. The quench is many orders of magnitude faster than any real melt's, and the glass has no hydrogen or pores, so a deposited film may be denser or lighter. This composition may crystallise or unmix when it is really melted. In tests r²SCAN-D3 lowered the potential's resting cells by 20 to 75 meV/atom, so the potential's structures are approximate.", "check_against_measurements": {"summary": "This method's density was compared with 44 bulk chalcogenide glasses. It was 5% low on average and 12% low at worst, and a change between any two was off by 4.4% (root mean square). Between like glasses of one series it did no better than keeping the volume of an atom constant. The error follows the composition, for a reason that is unchecked. Ge–As–Se glasses with at most 25% Ge and at least 60% Se were 6 to 10% too light and GeS₂ 12%, while selenides with 33 to 40% Ge were within 2%, glasses with Ga within about 3%, and tellurides 0 to 5% too light. The number density is the same quantity over the known mean mass, so it has the same errors. No deposited film was compared, and nor was any gap, formation energy or coordination number.", "properties": {"density": {"bar": "met", "least_change_taken_as_resolved": "13%"}, "number density": {"bar": "met", "least_change_taken_as_resolved": "13%"}}}, "density_g_per_cm3": {"mean": 4.114, "standard_error": 0.012}, "atoms_per_nm3": {"mean": 32.111, "standard_error": 0.097}, "mean_coordination": {"mean": 2.498, "standard_error": 0.001}, "formation_energy_ev_per_atom": {"mean": -0.082, "standard_error": 0.003}, "r2scan_gap_ev": {"mean": 1.221, "standard_error": 0.083}, "r2scan_gap_without_tail_states_ev": {"mean": 1.752, "standard_error": 0.037}, "hse06_gap_ev": {"mean": 1.693, "standard_error": 0.092}, "hse06_gap_without_tail_states_ev": {"mean": 2.286, "standard_error": 0.04}, "each_glass_density_g_per_cm3": [4.031, 4.077, 4.167, 4.124, 4.166, 4.121, 4.145, 4.135, 4.113, 4.188, 4.148, 3.997, 4.079, 4.102, 4.109, 4.129], "neighbours": {"As": {"As": {"number": 0.314, "distance_angstrom": 2.527}, "Ge": {"number": 0.017, "distance_angstrom": 2.495}, "Se": {"number": 2.677, "distance_angstrom": 2.435}}, "Ge": {"As": {"number": 0.05, "distance_angstrom": 2.495}, "Se": {"number": 3.95, "distance_angstrom": 2.385}}, "Se": {"As": {"number": 1.273, "distance_angstrom": 2.435}, "Ge": {"number": 0.648, "distance_angstrom": 2.385}, "Se": {"number": 0.089, "distance_angstrom": 2.36}}}, "small_cells": {"asked": 6, "relaxed": 6, "with_hse06": 6, "whose_relaxation_ended_early": 0, "with_crystalline_order": 0}, "run_times": ["a learned potential's quench at 0.5 K/ps in LAMMPS, 4 melts to a run, 4 runs (400 atoms): 4,540 to 6,723 s each on 4 vCPUs (AMD EPYC).", "a learned potential's quench of 6 small cells in LAMMPS (82 atoms): 177 s on 4 vCPUs (AMD EPYC).", "r²SCAN-D3 relaxation, 6 runs (77 to 82 atoms): 105 to 605 s each on 16 vCPUs (AMD EPYC, Intel Xeon).", "r²SCAN-D3 single point, 6 runs (77 to 82 atoms): 7 to 19 s each on 16 vCPUs (AMD EPYC, Intel Xeon).", "HSE06 single point, 6 runs (77 to 82 atoms): 38 to 56 s each on 16 vCPUs (AMD EPYC, Intel Xeon)."]}